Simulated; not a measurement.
{"formula": "BaRh", "space_group": "R-3m", "property": "phonon-limited electrical resistivity", "method": {"name": "An attempt at harmonic phonons and their coupling to each spin's electrons by linear response in PBEsol, without spin–orbit coupling", "program": "dft", "known_error": "It leaves out magnons and disorder of the spins, and in our tests it gave 0.24 to 0.79 times the measured resistivities of seven magnets that are ordered at 300 K, and Fe's current a polarisation of 21%, against 77% measured in a film (arXiv:2412.20531)."}, "notes": ["It's in PBEsol since we don't run r²SCAN's linear response on magnets.", "The remaining notes are on the crystal's structure and ground state.", "r²SCAN+rVV10 can give a metal moments that are too large, or that the real one lacks, and can choose the wrong order."], "caution": "The crystal's structure or ground state is in some doubt; see the notes after the results.", "structure": {"cell": {"a": 4.386, "c": 25.394}, "sites": [["Ba", "6c", 0, 0, 0.0817], ["Rh", "6c", 0, 0, 0.3332]], "relaxed_in": "r²SCAN+rVV10", "starting_structure": "a calculated one from the Alexandria database"}, "values": {"resistivity_300K_microohm_cm": null}, "ground_state": {"method": "r²SCAN+rVV10", "program": "dft", "energy_above_hull_meV_per_atom": 11, "magnetic_order": "ferromagnetic"}, "notes_on_the_results": {"notes": ["No value is given. PBEsol loses its moments, so the response would be of another state than the ground state's. Either state may be the real one.", "The remaining notes are on the crystal's structure and ground state.", "The ground state leaves out spin–orbit coupling, which is strong on Rh, and can change or remove the moments, and with them the order and any gap."]}, "run_times": {"this_property": ["PBEsol single point (4 atoms, 81 k-points, spin-polarised): 9 s on 4 vCPUs (Intel Xeon).", "PBEsol relaxation (4 atoms, 338 k-points, spin-polarised, 8 steps): 40 s on 4 vCPUs (Intel Xeon).", "PBEsol relaxation, 2 runs (4 atoms, 1,728 k-points): 7 s (4 steps) and 19 s (spin-polarised, 2 steps) on 16 vCPUs.", "Together these used 10 vCPU-minutes."]}}